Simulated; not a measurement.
{"formula": "VRuRh6", "space_group": "P4/mmm", "property": "optical response and colour of a metal", "method": {"name": "r²SCAN", "program": "dft", "known_error": "In our tests on 21 metals, its reflectance near 633 nm missed the measured one by 4 percentage points in the median, but by 19 to 28 in copper, TiN and AuAl₂, and in an earlier test by 38 in VN."}, "notes": ["The spectrum is that of independent particles, without local fields or spin–orbit coupling. The free electrons' damping isn't calculated, but taken as 0.1 eV. The transitions between bands are smeared by 0.1 eV, and their lifetimes, which would smooth peaks and dips, are left out.", "A reflectance is a flat surface's at normal incidence, and the colour is that of its mirror reflection in daylight. They and ε are means over polarisations. The film is free-standing and has that mean ε, and the sunlight is AM1.5G. The sphere is far smaller than the wavelength, and a value for a range is a mean over photon energy.", "These are the figures of the magnetic order that is given, and can change much with that order. The plasma energy and colour can be far off if the moments are false.", "The lowest plasmon is taken as the first energy at which ε₁ rises through zero with an ε₂ under 2, or under 5 if that zero is sharp. The strongest peak of energy loss can lie far higher. Over 8 eV ε₁ often grazes zero, so the plasmon can be many eV wide, and another zero could have counted. Its energy hasn't been tested against measurement.", "The remaining notes are on the crystal's structure and ground state.", "r²SCAN can give a metal moments that are too large, or that the real one lacks, and can choose the wrong order."], "caution": "The crystal's structure or ground state is in some doubt; see the notes after the results.", "structure": {"cell": {"a": 5.364, "c": 3.794}, "sites": [["V", "1a", 0, 0, 0], ["Ru", "1c", 0.5, 0.5, 0], ["Rh", "2f", 0, 0.5, 0], ["Rh", "4k", 0.2484, 0.2484, 0.5]], "relaxed_in": "r²SCAN", "starting_structure": "a calculated one from the Alexandria database"}, "values": {"unscreened_plasma_energy_of_free_electrons_eV": 5.82, "least_unscreened_plasma_energy_over_polarisations_eV": 5.59, "polarisation_of_plasmon_and_onset": "none, as they are those of the mean ε", "lowest_plasmon_eV": 9.4, "interband_onset_eV": null, "reflectance_percent": {"450 nm": 76, "550 nm": 77, "633 nm": 76, "650 nm": 76}, "permittivity_at_633_nm": {"ε1": -26, "ε2": 51}, "interband_ε2": {"0.5 eV": 157, "0.75 eV": 134, "1 eV": 90, "1.25 eV": 67, "1.5 eV": 63, "2 eV": 48, "3 eV": 19, "5 eV": 4.8}, "plasmonic_quality_−ε1/ε2_at_633_nm": 0.52, "colour_CIELAB": {"L*": 90, "a*": 0, "b*": 0, "C*": 1}, "sunlight_absorbed_by_an_opaque_piece_percent": 22, "daylight_through_a_10_nm_film_percent": 7, "width_of_hyperbolic_range_eV": 0.0, "absorption_of_a_small_sphere_in_water_um2_per_um3": {"400 to 700 nm": 6.0, "700 to 1350 nm": 1.9}, "mean_interband_ε2_from_800_to_2500_nm": 97}, "ground_state": {"method": "r²SCAN", "program": "dft", "energy_above_hull_meV_per_atom": 59, "magnetic_order": "ferromagnetic"}, "notes_on_the_results": {"notes": ["The free electrons' plasma energy is 5.82 eV (5.9 across c and 5.6 along c). With the transitions between bands, the lowest plasmon lies at 9.40 eV, where the mean ε₁ rises through zero and ε₂, with the free electrons' part, is 1.2.", "The mean ε₂ of the transitions between bands is already over 1 at 0.3 eV, the lowest energy that is looked at, so no onset is given. A clear window, in which it stays under 1 just above the plasmon, is looked for only where the plasmon lies under 5 eV.", "The absorption of a small sphere of it in water has no strong, clear peak between 0.5 and 5 eV, but rises to 60 μm² per μm³ by 5 eV. The sphere's plasmon needs ε₁ near −3.5 and a small ε₂.", "The remaining notes are on the crystal's structure and ground state.", "The ground state leaves out spin–orbit coupling, which is strong on Ru, and can change or remove the moments, and with them the order and any gap."]}, "run_times": {"this_property": ["r²SCAN single point with independent-particle optics (8 atoms, 1,024 k-points, 146 bands, k·p interpolation between the k-points, spin-polarised): 4.1 min on 4 vCPUs (AMD EPYC)."]}}